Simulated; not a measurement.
{"formula": "MnGa2Br6", "space_group": "C2/c", "property": "magnetocrystalline anisotropy and orbital moments", "method": {"name": "r²SCAN with spin–orbit coupling, in the projected form, by second variation", "program": "dft", "known_error": "On insulators with first-row d³ or high-spin d⁵ ions in our tests, it missed the measured anisotropy by up to 0.35 meV per magnetic atom. On eight of those in the DFT code, second variation missed by up to 0.13 meV, which was half of that crystal's measured value, and gave the wrong sign for one with a tiny anisotropy. r²SCAN has no unique form for spins that can tilt. On 60 random magnets with small cells, in the DFT code but with older PAW data and coarser k-meshes, the spin–orbit part in its multicollinear form, which we trust less, differed from the projected form's by a median of 21%, and had the other sign for 6. In the projected form, second variation came within 10% of self-consistent runs for 56 of the 58 of those that had both."}, "notes": ["Spin–orbit coupling is added to the collinear state by second variation. In r²SCAN the spin moments within atomic spheres are Mn ±4.42 μB. This calculation leaves out the U, so its moments and gap differ from the ground state's. Without spin–orbit coupling, and on a rough k-mesh, the gap is about 2.4 eV.", "The anisotropy is for 0 K, and includes the dipolar energy. We haven't tested the orbital moments against measurements.", "The remaining notes are on the crystal's structure and ground state.", "In our tests on five chlorides and bromides, the gap in r²SCAN with a U was up to 1.5 eV too narrow.", "r²SCAN+U+rVV10 can choose the wrong magnetic order, or give one to a crystal that really has none."], "caution": "Some of these results are doubtful; see the notes after them.", "structure": {"cell": {"a": 14.516, "b": 11.404, "c": 6.626, "beta": 101.48}, "sites": [["Mn", "4e", 0, 0.0517, 0.25], ["Ga", "8f", 0.0837, 0.4238, 0.2598], ["Br", "8f", 0.1084, 0.0901, 0.5992], ["Br", "8f", 0.1682, 0.4194, 0.6208], ["Br", "8f", 0.1263, 0.2542, 0.108]], "relaxed_in": "r²SCAN+U+rVV10 (U = 1.7 eV on Mn)", "starting_structure": "a calculated one from the Alexandria database"}, "values": {"anisotropy_constant_MJ_per_m3": 0.061, "anisotropy_energy_meV_per_magnetic_atom": 0.1, "easy_axis": "b", "hard_axis": "[0.03 0 1]", "direction_is_clear_of_the_known_error": false, "orbital_moments_μB": {"spins along b": {"Mn": 0.015}, "spins along [1 0 0.31]": {"Mn": 0.012}}}, "ground_state": {"method": "r²SCAN+U+rVV10", "program": "dft", "energy_above_hull_meV_per_atom": 39, "magnetic_order": "antiferromagnetic"}, "notes_on_the_results": {"notes": ["In the calculated order, spins are opposed in all of the Mn–Mn pairs at 3.52 Å. The real crystal's pattern can be another.", "The easiest direction comes out as b. Spins along [1 0 0.31] cost 0.102 meV per magnetic atom more, and along [0.03 0 1], the hardest, 0.181. The barrier between the first two is K = 0.061 MJ/m³. In our tests on insulators semilocal functionals have missed by as much as this K, so which direction is easiest is in some doubt.", "In meV per magnetic atom, the energy along [1 0 0.31] less that along b is made of +0.109 from spin–orbit coupling in second variation and −0.008 from the dipolar fields between the atoms (without a sample's shape). Half the change in each element's spin–orbit energy is Mn +0.053, Ga +0.000, Br +0.054. That splits what two elements cause together equally between them, and would add up to the first part if second order were exact.", "Orbital moments are means over a site's atoms, projected on orthogonalised (Löwdin) atomic orbitals, in second variation, and positive where parallel to the atom's spin.", "The dipolar part is summed over the spin density of the run without spin–orbit coupling. It leaves out each atom's field on itself, taking an atom to be all the points that lie nearest to it. With touching spheres as the atoms, it would be −0.005 meV per magnetic atom, in place of −0.008.", "In its projected form, r²SCAN sees the spin density only along the direction that is being tested, so a tilt of the spins away from that direction has no exchange field.", "The finest k-mesh has 192 points, with a smearing of 0.05 eV. The directions are compared by their free energies at that smearing. The PAW data and the cutoff, of 528 eV, are the defaults of the DFT code.", "The remaining notes are on the crystal's structure and ground state.", "The crystal's relaxation moved far from the starting structure."]}, "run_times": {"this_property": ["r²SCAN single point (18 atoms, 24 k-points, spin-polarised): 42 s on 4 vCPUs (Intel Xeon).", "NumPy and SciPy, dipolar sum over the spin density: 29 s on 4 vCPUs (Intel Xeon).", "r²SCAN single point with force-theorem magnetic anisotropy, continued from the converged state, 2 runs (18 atoms, 24 k-points, spin-polarised): 2.8 min and 6.7 min (192-point k-mesh for the non-self-consistent bands) on 4 vCPUs (Intel Xeon).", "Together these used 43 vCPU-minutes."]}}